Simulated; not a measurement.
{"formula": "YbCl2", "space_group": "Pbca", "property": "relaxed structure and ground state", "method": {"name": "PBEsol", "program": "VASP 6.6.1", "in_general": "The crystal is relaxed with density functional theory in VASP, a plane-wave PAW code, using PBEsol, a GGA functional, with spin. DFT starts from a learned potential's guess (PET-MAD or PET-OMat) where that lies near the starting structure, and from the starting structure too where the guess goes far. A few collinear magnetic orders are tried wherever a moment survives, and the relaxation keeps the starting symmetry unless such an order lowers it. All this is at 0 K, for perfectly ordered crystals, without zero-point energy, spin–orbit coupling, a Hubbard U or long-range dispersion forces. VASP gives the energies, forces and stresses, and our own optimiser moves the atoms and the cell, with the stress corrected for the finite cutoff."}, "caution": "Some of these results are doubtful; see the notes after them.", "structure": {"cell": {"a": 6.558, "b": 12.802, "c": 6.813}, "sites": [["Yb", "8c", 0.2298, 0.1108, 0.0483], ["Cl", "8c", 0.0034, 0.0313, 0.7348], ["Cl", "8c", 0.1485, 0.7054, 0.3876]], "relaxed_in": "PBEsol", "starting_structure": "a calculated one from the Materials Project", "before_relaxation": {"space_group": "Pbca", "cell": {"a": 6.635, "b": 13.047, "c": 6.851}, "sites": [["Yb", "8c", 0.2323, 0.1123, 0.0446], ["Cl", "8c", 0.0001, 0.0276, 0.7378], ["Cl", "8c", 0.1372, 0.7086, 0.379]]}}, "values": {"volume_Å3_per_atom": 23.83, "density_g_per_cm3": 5.67, "formation_energy_eV_per_atom": -2.305, "band_gap_eV": 0.93, "least_direct_gap_eV": 0.93, "magnetic_order": "none"}, "notes_on_the_results": {"notes": ["Relaxed YbCl₂: space group Pbca, 24 atoms in the primitive cell, 23.83 Å³ per atom, 5.67 g/cm³", "Neighbours: Yb has 7 Cl at 2.72 to 2.83 Å. Cl1 has 4 Yb at 2.79 to 2.83 Å. Cl2 has 3 Yb (1 at 2.72, 1 at 2.73 and 1 at 2.80 Å).", "DFT ends in this structure both from the starting structure and from a learned potential's guess.", "Formation energy: −2.305 eV per atom, from fcc Yb (space group Fm-3m) and Cl₂ molecules.", "Magnetism: no moments survive from a start with parallel spins.", "Band gap (PBEsol): 0.93 eV, direct, at Γ. The valence bands are as high at the zone-boundary point k = (0.5, 0, 0), to within 0.01 eV. But PBEsol puts ytterbium's filled 4f states too high, so the real gap may be much wider. Here k is in the reciprocal axes of the conventional cell."], "on_the_method": {"caveats": ["The valence bands are as high at the zone-boundary point k = (0.5, 0, 0), to within 0.01 eV. But PBEsol puts ytterbium's filled 4f states too high, so the real gap may be much wider."]}}, "run_times": {"this_calculation": ["VASP, PBEsol single point, 5 runs (24 atoms): from 4.2 min to 11 min (both of those: 8 k-points, spin-polarised, light settings) on 32 vCPUs, summing to 30 min.", "The learned potential PET-OMat, finite-difference Hessian to precondition DFT's relaxation, 2 runs (24 atoms): 11 to 12 s each on 4 vCPUs (Intel Xeon).", "VASP, PBEsol relaxation, 2 runs (24 atoms): 12 min (8 k-points, 7 steps) and 40 min (18 k-points, 13 steps) on 32 vCPUs (AMD EPYC).", "VASP, PBEsol single point with band energies (24 atoms, 48 k-points, bands at 86 k-points): 30 min on 32 vCPUs (Intel Xeon).", "Together these used 60 vCPU-hours."]}}